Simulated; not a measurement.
{"title": "Infrared bands before and after a step. First ligand exchange, on AlN(10-10), with one OH on each top Al and one H on each top N: Hf(NMe₂)₄ binds at O–H and loses NMe₂ as HNMe₂", "sort": "first ligand exchange", "process": "Steps of this sort occur in a precursor's half-cycle of atomic layer deposition. These molecules and this surface are one of many combinations that were calculated for comparison, and need not be a working process.", "equation": "O–H* + Hf(NMe₂)₄ → O–Hf(NMe₂)₃* + HNMe₂", "notation": "A star marks what is bound to the surface. NMe₂ is dimethylamido.", "surface": "AlN(10-10), with one OH on each top Al and one H on each top N", "molecules": ["Hf(NMe₂)₄, tetrakis(dimethylamido)hafnium (TDMAH)", "HNMe₂, dimethylamine"], "series": [{"series": "on several surfaces: Hf(NMe₂)₄ binds at X–H and loses NMe₂ as HNMe₂", "what_changes": "the surface", "here": "AlN(10-10), with one OH on each top Al and one H on each top N"}, {"series": "on AlN(10-10), with one OH on each top Al and one H on each top N: M(NMe₂)₄ binds at O–H and loses NMe₂ as HNMe₂", "what_changes": "the central atom M", "here": "Hf"}, {"series": "on AlN(10-10), with one OH on each top Al and one H on each top N: HfL₄ binds at O–H and loses L as HL", "what_changes": "the ligand L", "here": "NMe₂"}], "method": {"structures": "The slab was cut from the bulk crystal, with 4 bilayers and the same ending on its back. That and the lowest 2 bilayers are held. The best arrangements from annealing with the learned potential PET-MAD-S were at most 0.01 eV lower in DFT. The cell has r²SCAN+rVV10's own lattice constants. A learned potential (or in a few steps a rule) proposed the step's product, and r²SCAN+rVV10 in our DFT code relaxed it and the surface before the step. Lower forms may exist. The periodic cell is 10.56 by 9.95 Å at 118°, with about 10 Å of vacuum along z. For this record each method relaxed all but the 66 held atoms again, in that same cell, by our quasi-Newton optimiser on VASP's forces, to 0.015 eV/Å unless a doubt says otherwise.", "dft": "Plane-wave PAW DFT in VASP 6.6.1, with a cutoff of 520 eV, the Γ point alone, Gaussian smearing of 0.01 eV, a dipole correction, and no spin unless a note says so. A value is r²SCAN+rVV10's unless it names another method.", "vibrations": "Each method's force constants are from central differences of its forces, at ±0.03 Å, or ±0.015 Å for an H on C, N, O, F or another H. Only the atoms whose positions are listed move: the added and the reacting groups, some other groups whose bond to H the step stretches, shortens or turns, and some of the atoms that hold them. The others are held in place, and atoms that a translation of the slab relates share their constants.", "bands": "A band gathers nearby modes with one assignment, and gives their summed intensity and their mean wavenumber, weighted by the intensities of r²SCAN+rVV10's modes. Another method's modes, and those with every moving H replaced by D, are matched by overlap, and left out where that is poor. Modes under 300 cm⁻¹ aren't given, nor the slab's own, nor most that are dark because like groups move out of phase. A band's coupling is the kinetic energy that the held neighbours would have as free masses, as a share of its own. It's stated from 4%, where the band is less sure, and the band is left out from 8%, or from 30% for a ligand's own motion. Some that are given still lie among the slab's own phonons, and would mix with them.", "assignments": "Our code makes the assignments, by each bond's share of the potential energy and the bends' kinetic energies. Shares are rough for bends, and for bonds in a ring or a bridge, so a name with a share under half is unsure too. “On” lists a group's bonded neighbours, and a dash says nothing of a bond's order. Symmetric and antisymmetric compare a bridge's bonds to like atoms, and otherwise the like bonds of the atom that is named first. A skeletal bend changes the directions of the named atom's bonds to heavy atoms. Its share is scaled down above 1100 cm⁻¹, where such motion is mostly recoil. A group is called hydrogen-bonded if its H points towards a C, N, O or F within 2.2 Å, and weakly so within 2.6 Å. Those limits are 2.3 and 2.9 Å for a heavier chalcogen or halogen, and 1.8 and 2.05 Å for a hydride. A force constant is the Cartesian one between the bond's two atoms, along the bond, and not a valence one.", "intensities": "An intensity is the usual double-harmonic one, per mole of cells, for only the named directions of the field. The normal one is from the slope of the whole cell's dipole, so it includes the slab's screening, and is that for a field in the vacuum. That slope is found from the forces in fields of ±0.1 V/Å. The in-plane one sums both directions, from PBEsol's Born charges by perturbation theory, with no dipole correction. These are rough on so few k-points, and what their sum misses zero by is taken off the slab's own heavy atoms. ", "anharmonicity": "“With anharmonicity” is an estimate for stretches of H, which takes each bond as a Morse oscillator whose exponent is from DFT's forces at ±0.06 Å, with one exponent for all of a carbon's H. It's rough for hydrogen-bonded groups."}, "known_errors": ["Against 31 measured bands of groups on semiconductors, r²SCAN+rVV10's wavenumbers (with anharmonicity for stretches of H, and otherwise harmonic) are a median 0.6% off, or 12 cm⁻¹, with 12 too high. 30 are within 6%, and the worst is 7% off. Of 23 differences of 20 cm⁻¹ or more between like bands, 23 have the right sign, and their median error is 30%. That passed our marks, which were a median of 2.5%, nine in ten within 6%, four signs in five, and differences to 50%.", "Intensities weren't checked on surfaces. In 21 measured bands of 8 small gases, r²SCAN+rVV10's are a median 18% off, and lie between 0.7 and 1.6 times the measured ones, which are themselves unsure by 10 to 20%.", "On 10 structures, letting one more shell of atoms move moved the bands above 1200 cm⁻¹ by a median of under 0.1% (at most 0.9%), and moved or split the lower ones by a median 0.7% (at most 7.4%). The former's intensities of over 10 km/mol changed by a median of under 1% (at most 87%).", "On 10 structures, a cutoff of 800 eV with finer grids (or on a metal a finer k-mesh and semicore shells) moved the bands above 1200 cm⁻¹ by a median 0.4% (at most 0.9%), and moved or split the lower ones by a median 0.2% (at most 2.1%). The former's intensities of over 10 km/mol changed by a median 3% (at most 25%).", "Wavenumbers are unscaled, and are for this one structure at rest, with its periodic images moving in phase. Overtones, Fermi resonances, line widths, temperature, other conformers and sites, and coupling to groups that are held are all left out."], "doubts": ["Some of these results are doubtful; see the notes after them."], "before_the_step": {"moving_atoms": "Al₃H₃O₃", "modes_given": "9 of 27", "bands": [{"assignment": "O–H stretch of weakly hydrogen-bonded OH on Al", "at": "O97 O101 O107", "modes": 3, "harmonic_per_cm": {"r²SCAN+rVV10": 3751, "rev-vdW-DF2": 3617, "PBEsol": 3616}, "range_per_cm": [3751, 3760], "with_anharmonicity_per_cm": 3559, "harmonic_with_D_per_cm": 2732, "bond_Å": {"r²SCAN+rVV10": 0.965, "rev-vdW-DF2": 0.976, "PBEsol": 0.977}, "force_constant_eV_per_Å2": 48.5, "hydrogen_bond": "2.35 Å from H to O"}, {"assignment": "bend of OH on Al", "at": "O97 O101 O107", "share_percent": 62, "mixed_with": "Al–O stretch of OH on Al (24%)", "modes": 3, "harmonic_per_cm": {"r²SCAN+rVV10": 838, "rev-vdW-DF2": 831, "PBEsol": 834}, "range_per_cm": [799, 839], "harmonic_with_D_per_cm": 614}, {"assignment": "Al–O stretch of OH on Al", "at": "O97 O101 O107", "share_percent": 70, "mixed_with": "bend of OH on Al (15%)", "modes": 3, "harmonic_per_cm": {"r²SCAN+rVV10": 786, "rev-vdW-DF2": 757, "PBEsol": 760}, "range_per_cm": [760, 787], "harmonic_with_D_per_cm": 793, "bond_Å": {"r²SCAN+rVV10": 1.735, "rev-vdW-DF2": 1.752, "PBEsol": 1.749}, "force_constant_eV_per_Å2": 19.3}], "strongest_left_out_for_their_coupling": ["torsion of OH on Al"], "positions_Å": "Al85 -2.14 7.29 15.91; Al87 0.60 8.75 15.91; Al90 -4.87 5.83 15.91; O97 -1.94 6.73 17.54; H98 -1.23 7.13 18.06; O101 0.79 8.19 17.54; H102 1.50 8.58 18.06; O107 -4.68 5.26 17.54; H108 -3.97 5.66 18.06"}, "after_the_step": {"moving_atoms": "Al₃HfC₆H₂₀N₃O₃", "modes_given": "68 of 108", "bands": [{"assignment": "O–H stretch of weakly hydrogen-bonded OH on Al", "at": "O107", "modes": 1, "harmonic_per_cm": {"r²SCAN+rVV10": 3802, "rev-vdW-DF2": 3679, "PBEsol": 3672}, "with_anharmonicity_per_cm": 3612, "harmonic_with_D_per_cm": 2768, "bond_Å": {"r²SCAN+rVV10": 0.962, "rev-vdW-DF2": 0.972, "PBEsol": 0.973}, "force_constant_eV_per_Å2": 49.6, "hydrogen_bond": "2.59 Å from H to C"}, {"assignment": "O–H stretch of hydrogen-bonded OH on Al and Hf", "at": "O101", "modes": 1, "harmonic_per_cm": {"r²SCAN+rVV10": 3530, "rev-vdW-DF2": 3387, "PBEsol": 3343}, "with_anharmonicity_per_cm": 3309, "harmonic_with_D_per_cm": 2569, "normal_intensity_km_per_mol": {"r²SCAN+rVV10": 0.3, "rev-vdW-DF2": 0.1, "PBEsol": 0.0}, "bond_Å": {"r²SCAN+rVV10": 0.976, "rev-vdW-DF2": 0.988, "PBEsol": 0.992}, "force_constant_eV_per_Å2": 43.0, "hydrogen_bond": "1.98 Å from H to O"}, {"assignment": "C–H stretch of CH₃ on N", "at": "C163", "modes": 1, "harmonic_per_cm": {"r²SCAN+rVV10": 3069, "rev-vdW-DF2": 2993, "PBEsol": 2992}, "with_anharmonicity_per_cm": 2940, "harmonic_with_D_per_cm": 2267, "normal_intensity_km_per_mol": {"r²SCAN+rVV10": 1.5, "rev-vdW-DF2": 1.2, "PBEsol": 0.5}, "in_plane_intensity_km_per_mol": {"PBEsol": 42}, "bond_Å": {"r²SCAN+rVV10": 1.094, "rev-vdW-DF2": 1.102, "PBEsol": 1.105}, "force_constant_eV_per_Å2": 29.1}, {"assignment": "antisymmetric C–H stretch of CH₃ on N", "at": "C134 C136 C152 C154 C161", "modes": 5, "harmonic_per_cm": {"r²SCAN+rVV10": 3052, "rev-vdW-DF2": 2974, "PBEsol": 2984}, "range_per_cm": [3030, 3072], "by_field_per_cm": {"normal": 3032, "in_plane": 3056}, "with_anharmonicity_per_cm": 2919, "harmonic_with_D_per_cm": 2256, "normal_intensity_km_per_mol": {"r²SCAN+rVV10": 22, "rev-vdW-DF2": 18, "PBEsol": 17}, "in_plane_intensity_km_per_mol": {"PBEsol": 110}, "bond_Å": {"r²SCAN+rVV10": 1.096, "rev-vdW-DF2": 1.104, "PBEsol": 1.106}, "force_constant_eV_per_Å2": 28.9}, {"assignment": "C–H stretch of CH₃ on N", "at": "C154", "share_percent": 73, "mixed_with": "antisymmetric C–H stretch of CH₃ on N (27%)", "modes": 1, "harmonic_per_cm": {"r²SCAN+rVV10": 2952, "rev-vdW-DF2": 2869, "PBEsol": 2875}, "with_anharmonicity_per_cm": 2822, "harmonic_with_D_per_cm": 2179, "normal_intensity_km_per_mol": {"r²SCAN+rVV10": 57, "rev-vdW-DF2": 46, "PBEsol": 63}, "in_plane_intensity_km_per_mol": {"PBEsol": 5.3}, "bond_Å": {"r²SCAN+rVV10": 1.102, "rev-vdW-DF2": 1.111, "PBEsol": 1.113}, "force_constant_eV_per_Å2": 27.1}, {"assignment": "antisymmetric C–H stretch of CH₃ on N", "at": "C134 C136 C152 C161 C163", "modes": 5, "harmonic_per_cm": {"r²SCAN+rVV10": 2939, "rev-vdW-DF2": 2864, "PBEsol": 2866}, "range_per_cm": [2921, 2966], "by_field_per_cm": {"normal": 2950, "in_plane": 2937}, "with_anharmonicity_per_cm": 2804, "harmonic_with_D_per_cm": 2176, "normal_intensity_km_per_mol": {"r²SCAN+rVV10": 67, "rev-vdW-DF2": 87, "PBEsol": 76}, "in_plane_intensity_km_per_mol": {"PBEsol": 200}, "bond_Å": {"r²SCAN+rVV10": 1.103, "rev-vdW-DF2": 1.112, "PBEsol": 1.115}, "force_constant_eV_per_Å2": 26.7}, {"assignment": "symmetric C–H stretch of CH₃ on N", "at": "C134 C136 C152 C161 C163", "modes": 5, "harmonic_per_cm": {"r²SCAN+rVV10": 2906, "rev-vdW-DF2": 2825, "PBEsol": 2829}, "range_per_cm": [2888, 2925], "by_field_per_cm": {"normal": 2920, "in_plane": 2904}, "with_anharmonicity_per_cm": 2771, "harmonic_with_D_per_cm": 2089, "normal_intensity_km_per_mol": {"r²SCAN+rVV10": 94, "rev-vdW-DF2": 73, "PBEsol": 50}, "in_plane_intensity_km_per_mol": {"PBEsol": 1100}, "bond_Å": {"r²SCAN+rVV10": 1.104, "rev-vdW-DF2": 1.113, "PBEsol": 1.115}, "force_constant_eV_per_Å2": 26.6}, {"assignment": "C–H stretch of CH₃ on N", "at": "C154", "modes": 1, "harmonic_per_cm": {"r²SCAN+rVV10": 2896, "rev-vdW-DF2": 2822, "PBEsol": 2838}, "with_anharmonicity_per_cm": 2766, "harmonic_with_D_per_cm": 2086, "normal_intensity_km_per_mol": {"r²SCAN+rVV10": 7.8, "rev-vdW-DF2": 6.5, "PBEsol": 1.4}, "in_plane_intensity_km_per_mol": {"PBEsol": 73}, "bond_Å": {"r²SCAN+rVV10": 1.106, "rev-vdW-DF2": 1.114, "PBEsol": 1.115}, "force_constant_eV_per_Å2": 26.0}, {"assignment": "antisymmetric deformation of CH₃ on N", "at": "C134 C136 C152 C154 C161 C163", "modes": 12, "harmonic_per_cm": {"r²SCAN+rVV10": 1481, "rev-vdW-DF2": 1436, "PBEsol": 1414}, "range_per_cm": [1454, 1510], "harmonic_with_D_per_cm": 1068, "normal_intensity_km_per_mol": {"r²SCAN+rVV10": 11, "rev-vdW-DF2": 11, "PBEsol": 13}, "in_plane_intensity_km_per_mol": {"PBEsol": 76}}, {"assignment": "umbrella of CH₃ on N", "at": "C134 C136 C152 C154 C161 C163", "modes": 6, "harmonic_per_cm": {"r²SCAN+rVV10": 1438, "rev-vdW-DF2": 1398, "PBEsol": 1373}, "range_per_cm": [1413, 1452], "harmonic_with_D_per_cm": 1093, "normal_intensity_km_per_mol": {"r²SCAN+rVV10": 1.0, "rev-vdW-DF2": 1.0, "PBEsol": 1.6}, "in_plane_intensity_km_per_mol": {"PBEsol": 21}}, {"assignment": "rock of CH₃ on N", "at": "C134 C136 C152 C154 C161 C163", "share_percent": 70, "modes": 3, "harmonic_per_cm": {"r²SCAN+rVV10": 1269, "rev-vdW-DF2": 1230, "PBEsol": 1224}, "range_per_cm": [1265, 1276], "normal_intensity_km_per_mol": {"r²SCAN+rVV10": 14, "rev-vdW-DF2": 13, "PBEsol": 14}, "in_plane_intensity_km_per_mol": {"PBEsol": 190}}, {"assignment": "antisymmetric N–C stretch of CH₃ on N", "at": "C134 C136 C152 C154 C161 C163", "share_percent": 76, "modes": 3, "harmonic_per_cm": {"r²SCAN+rVV10": 1171, "rev-vdW-DF2": 1145, "PBEsol": 1177}, "range_per_cm": [1161, 1176], "harmonic_with_D_per_cm": 1167, "normal_intensity_km_per_mol": {"r²SCAN+rVV10": 17, "rev-vdW-DF2": 15, "PBEsol": 15}, "in_plane_intensity_km_per_mol": {"PBEsol": 180}, "bond_Å": {"r²SCAN+rVV10": 1.447, "rev-vdW-DF2": 1.452, "PBEsol": 1.443}, "force_constant_eV_per_Å2": 20.4}, {"assignment": "rock of CH₃ on N", "at": "C134 C136 C152 C154 C161 C163", "modes": 3, "harmonic_per_cm": {"r²SCAN+rVV10": 1146, "rev-vdW-DF2": 1112, "PBEsol": 1101}, "range_per_cm": [1140, 1150], "harmonic_with_D_per_cm": 922, "in_plane_intensity_km_per_mol": {"PBEsol": 14}}, {"assignment": "rock of CH₃ on N", "at": "C134 C136 C152 C154 C161 C163", "mixed_with": "antisymmetric N–C stretch of CH₃ on N (9%)", "modes": 6, "harmonic_per_cm": {"r²SCAN+rVV10": 1084, "rev-vdW-DF2": 1051, "PBEsol": 1041}, "range_per_cm": [1078, 1101], "harmonic_with_D_per_cm": 832, "normal_intensity_km_per_mol": {"r²SCAN+rVV10": 2.4, "rev-vdW-DF2": 8.8, "PBEsol": 16}, "in_plane_intensity_km_per_mol": {"PBEsol": 71}}, {"assignment": "bend of OH on Al and Hf", "at": "O101", "modes": 1, "harmonic_per_cm": {"r²SCAN+rVV10": 1043, "rev-vdW-DF2": 1033, "PBEsol": 1030}}, {"assignment": "symmetric N–C stretch of CH₃ on N", "at": "C134 C136 C152 C154 C161 C163", "share_percent": 74, "mixed_with": "rock of CH₃ on N (15%)", "modes": 3, "harmonic_per_cm": {"r²SCAN+rVV10": 969, "rev-vdW-DF2": 944, "PBEsol": 965}, "range_per_cm": [961, 994], "by_field_per_cm": {"normal": 986, "in_plane": 968}, "normal_intensity_km_per_mol": {"r²SCAN+rVV10": 25, "rev-vdW-DF2": 25, "PBEsol": 25}, "in_plane_intensity_km_per_mol": {"PBEsol": 500}, "bond_Å": {"r²SCAN+rVV10": 1.448, "rev-vdW-DF2": 1.452, "PBEsol": 1.443}, "force_constant_eV_per_Å2": 20.3}, {"assignment": "Al–O stretch of O on Al and Hf", "at": "O97", "share_percent": 71, "mixed_with": "Hf–O stretch of O on Al and Hf (21%)", "modes": 1, "harmonic_per_cm": {"r²SCAN+rVV10": 901, "rev-vdW-DF2": 864, "PBEsol": 867}, "harmonic_with_D_per_cm": 908, "bond_Å": {"r²SCAN+rVV10": 1.711, "rev-vdW-DF2": 1.726, "PBEsol": 1.724}, "force_constant_eV_per_Å2": 20.3}, {"assignment": "Al–O stretch of OH on Al", "at": "O107", "share_percent": 78, "mixed_with": "motion of the slab's own bonds (16%)", "modes": 1, "harmonic_per_cm": {"r²SCAN+rVV10": 792, "rev-vdW-DF2": 761, "PBEsol": 756}, "harmonic_with_D_per_cm": 770, "bond_Å": {"r²SCAN+rVV10": 1.735, "rev-vdW-DF2": 1.751, "PBEsol": 1.751}, "force_constant_eV_per_Å2": 19.1}, {"assignment": "Al–O stretch of OH on Al and Hf", "at": "O101", "modes": 1, "harmonic_per_cm": {"r²SCAN+rVV10": 756, "rev-vdW-DF2": 726, "PBEsol": 724}, "harmonic_with_D_per_cm": 730, "bond_Å": {"r²SCAN+rVV10": 1.756, "rev-vdW-DF2": 1.77, "PBEsol": 1.768}, "force_constant_eV_per_Å2": 16.5}, {"assignment": "bend of OH on Al", "at": "O107", "share_percent": 72, "mixed_with": "Al–O stretch of OH on Al (15%)", "modes": 1, "harmonic_per_cm": {"r²SCAN+rVV10": 699, "rev-vdW-DF2": 688, "PBEsol": 692}, "harmonic_with_D_per_cm": 560}, {"assignment": "bend of OH on Al and Hf", "at": "O101", "coupling_percent": 6, "modes": 1, "harmonic_per_cm": {"r²SCAN+rVV10": 597, "rev-vdW-DF2": 598, "PBEsol": 624}, "harmonic_with_D_per_cm": 429, "normal_intensity_km_per_mol": {"r²SCAN+rVV10": 0.5, "rev-vdW-DF2": 0.7, "PBEsol": 0.4}}, {"assignment": "symmetric Hf–N stretch of N on two C and Hf", "at": "N153", "share_percent": 41, "mixed_with": "rock of CH₃ on N (35%); symmetric N–C stretch of CH₃ on N (16%)", "modes": 1, "harmonic_per_cm": {"r²SCAN+rVV10": 531, "rev-vdW-DF2": 514, "PBEsol": 510}, "harmonic_with_D_per_cm": 467, "bond_Å": {"r²SCAN+rVV10": 2.057, "rev-vdW-DF2": 2.064, "PBEsol": 2.055}, "force_constant_eV_per_Å2": 15.9}, {"assignment": "antisymmetric Hf–N stretch of N on two C and Hf", "at": "N135 N153 N162", "share_percent": 37, "mixed_with": "rock of CH₃ on N (20%); skeletal bend at N on two C and Hf (19%)", "modes": 2, "harmonic_per_cm": {"r²SCAN+rVV10": 527, "rev-vdW-DF2": 511, "PBEsol": 507}, "range_per_cm": [524, 528], "harmonic_with_D_per_cm": 460, "bond_Å": {"r²SCAN+rVV10": 2.071, "rev-vdW-DF2": 2.079, "PBEsol": 2.068}, "force_constant_eV_per_Å2": 14.7}, {"assignment": "torsion of CH₃ on N", "at": "C134 C136 C152 C154 C161", "share_percent": 43, "mixed_with": "skeletal bend at Hf on three N and two O (20%)", "coupling_percent": 11, "modes": 3, "harmonic_per_cm": {"r²SCAN+rVV10": 331, "rev-vdW-DF2": 314, "PBEsol": 305}, "range_per_cm": [307, 336], "by_field_per_cm": {"normal": 315, "in_plane": 334}, "harmonic_with_D_per_cm": 282}], "strongest_left_out_for_their_coupling": ["Hf–O stretch of O on Al and Hf", "torsion of OH on Al", "skeletal bend at Hf on three N and two O", "Hf–O stretch of OH on Al and Hf"]}, "difference_spectrum": {"about": "r²SCAN+rVV10's harmonic spectrum of the moving groups alone, after the step less before, for a field along the normal, with Gaussian lines 20 cm⁻¹ wide at half height. These are its largest peaks above 1020 cm⁻¹ that come from the bands given, each as the km/mol of one line of the same height. A band that only shifts makes a loss beside a gain, though one of the two can be too low or too weak to be listed. Gases aren't included. Nor are any groups that were held, whose intensities can change by as much or more, as an adsorbate screens or turns them.", "peaks": [{"per_cm": 3802, "mostly": "O–H stretch of weakly hydrogen-bonded OH on Al"}, {"per_cm": 3751, "mostly": "O–H stretch of weakly hydrogen-bonded OH on Al"}, {"per_cm": 3067, "gain": 2.3, "mostly": "C–H stretch of CH₃ on N"}, {"per_cm": 3030, "mostly": "antisymmetric C–H stretch of CH₃ on N"}, {"per_cm": 2950, "gain": 86, "mostly": "C–H stretch of CH₃ on N"}, {"per_cm": 2924, "gain": 83, "mostly": "symmetric C–H stretch of CH₃ on N"}, {"per_cm": 1469, "gain": 5.8, "mostly": "antisymmetric deformation of CH₃ on N"}, {"per_cm": 1273, "gain": 13, "mostly": "rock of CH₃ on N"}, {"per_cm": 1172, "gain": 16, "mostly": "antisymmetric N–C stretch of CH₃ on N"}, {"per_cm": 1079, "gain": 2.0, "mostly": "rock of CH₃ on N"}, {"per_cm": 1043, "mostly": "bend of OH on Al and Hf"}], "held_groups": "By PBEsol's forces in fields of ±0.1 V/Å, and with each bond as a local mode, the held bonds' stretches' summed normal intensity goes from 123 to 139 km/mol for 6 N–H and from 31 to 40 km/mol for 3 O–H."}, "notes_on_the_results": {"doubts": ["r²SCAN+rVV10's force constants after the step are noisy, as two that should be equal differ by 1.8 eV/Å²."]}, "run_times": ["r²SCAN+rVV10 relaxation in VASP, after a rough warm-up in PBEsol, 2 runs (132 to 159 atoms): 331 to 1,039 s each on 32 vCPUs (AMD EPYC, Intel Xeon).", "r²SCAN+rVV10 force constants and dipole derivatives by finite differences in VASP, after a rough warm-up in PBEsol, 15 runs (132 to 159 atoms): 880 to 5,558 s each on 32 vCPUs (AMD EPYC, Intel Xeon).", "r²SCAN+rVV10 forces in two fields along the normal in VASP, after a rough warm-up in PBEsol, 2 runs (132 to 159 atoms): 539 to 640 s each on 32 vCPUs (AMD EPYC).", "rev-vdW-DF2 relaxation in VASP, after a rough warm-up in PBEsol, 2 runs (132 to 159 atoms): 872 to 1,519 s each on 16 vCPUs (AMD EPYC).", "rev-vdW-DF2 force constants and dipole derivatives by finite differences in VASP, after a rough warm-up in PBEsol, 10 runs (132 to 159 atoms): 767 to 7,283 s each on 16 vCPUs (AMD EPYC, Intel Xeon).", "rev-vdW-DF2 forces in two fields along the normal in VASP, after a rough warm-up in PBEsol, 2 runs (132 to 159 atoms): 478 to 642 s each on 16 vCPUs (AMD EPYC).", "PBEsol relaxation in VASP, after a rough warm-up in PBEsol, 2 runs (132 to 159 atoms): 342 to 1,169 s each on 16 vCPUs (AMD EPYC).", "PBEsol force constants and dipole derivatives by finite differences in VASP, after a rough warm-up in PBEsol, 10 runs (132 to 159 atoms): 384 to 4,418 s each on 16 vCPUs (AMD EPYC, Intel Xeon).", "PBEsol Born charges by perturbation theory in VASP, after a rough warm-up in PBEsol, 2 runs (132 to 159 atoms): 2,191 to 5,279 s each on 16 vCPUs (AMD EPYC).", "PBEsol forces in two fields along the normal in VASP, after a rough warm-up in PBEsol, 2 runs (132 to 159 atoms): 362 to 406 s each on 16 vCPUs (AMD EPYC)."]}